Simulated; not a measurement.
{"formula": "Li4RuSiO6", "space_group": "C2", "property": "band gap", "method": {"name": "HSE06, without phonons or spin–orbit coupling", "program": "dft", "known_error": "In our one test on a magnet of a 4d or 5d metal HSE06's gap was about 2 eV wider than the measured one, and in 44 magnetic insulators of 3d metals it missed by 0.7 eV on average."}, "notes": ["The least direct gap is taken within one spin.", "HSE06's band edges were sought on its k-mesh, at points where the ground state's bands lie at or near their edges, and where its own levels pointed to a narrower gap. So a place that symmetry doesn't fix is usually taken from those bands, and is only rough.", "Coordinates of k are in the reciprocal axes of the conventional cell.", "The remaining notes are on the crystal's structure and ground state.", "r²SCAN can choose the wrong magnetic order, or give one to a crystal that really has none."], "caution": "Some of these results are doubtful; see the notes after them.", "values": {"band_gap_eV": 1.93, "gap_type": "indirect", "valence_top_at": "near k = (0.6, 0, 0.03)", "conduction_bottom_at": "near k = (0.65, 0.02, −0.4)", "least_direct_gap_eV": 2.01, "least_direct_gap_at": "near k = (0.68, 0, −0.41)"}, "structure": {"cell": {"a": 4.973, "b": 8.613, "c": 4.993, "beta": 109.73}, "sites": [["Li", "2a", 0, 0, 0], ["Li", "2a", 0, 0.3273, 0], ["Li", "2a", 0, 0.6552, 0], ["Li", "2b", 0, 0.1624, 0.5], ["Ru", "2b", 0, 0.8289, 0.5], ["Si", "2b", 0, 0.4949, 0.5], ["O", "4c", 0.2131, 0.647, 0.7222], ["O", "4c", 0.2237, 0.4894, 0.284], ["O", "4c", 0.2322, 0.35, 0.721]], "relaxed_in": "r²SCAN", "starting_structure": "a calculated one from the Open Quantum Materials Database"}, "ground_state": {"method": "r²SCAN", "program": "dft", "energy_above_hull_meV_per_atom": 55, "band_gap_eV": 0.4, "magnetic_order": "ferromagnetic", "kind_of_order_is_decided_in_this_method": false}, "notes_on_the_results": {"notes": ["Both edges belong to the minority spin.", "HSE06 can hold up moments and open a false gap in a compound of a 4d or 5d metal that is really a metal, as many ruthenates and molybdates are.", "The remaining notes are on the crystal's structure and ground state.", "The magnetic order is undecided, since the lowest states are too close to rank with confidence.", "The gap depends on the order: in r²SCAN and on the same k-points, another state, with opposed spins and no net moment, has a gap that is 0.14 eV wider.", "The ground state leaves out spin–orbit coupling, which is strong on Ru, and can change or remove the moments, and with them the order and any gap."]}, "run_times": {"this_property": ["HSE06 single point with band energies (12 atoms, 84 k-points, bands at 11 k-points, spin-polarised): 47 s on 16 vCPUs (Intel Xeon)."]}}